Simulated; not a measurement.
{"formula": "Ca2V(HPO4)2(PO4)·H2O", "space_group": "C2/c", "property": "surface energy and band edges", "of": {"face": "(1 1 -1)", "termination": "H (out of HPO2), with O (out of 3 O) at 0.22 Å, H at 0.69 Å, half a plane of H at 0.86 Å, 2 O (out of 3 O) at 1.50 Å, PO2 (out of HPO2) at 1.75 Å and CaHO at 2.30 Å beneath it as cut"}, "method": {"name": "r²SCAN+U (U = 1 eV on V) on a slab", "program": "dft"}, "notes": ["The cut isn't flat, but goes round some atoms.", "The cut breaks 7.7 Ca–O (2.26 to 2.72 Å) bonds per nm², besides 7.7 H···O (1.78 to 2.02 Å) hydrogen bonds, for the two new faces together.", "In the slab, the orbitals that have a U started from the crystal's own filling. The free atoms were slightly shaken. The outer ions' other fillings weren't searched, and one may lie lower.", "The slab is bare and stoichiometric. A learned potential (PET-OMat) chose its cut and starting positions, from which r²SCAN+U relaxed it.", "The remaining notes are on the crystal's structure and ground state.", "In our tests on oxides, the gap in r²SCAN with a U missed measured ones by 0.5 eV on average, and was about as often too wide as too narrow.", "r²SCAN+U can choose the wrong magnetic order, or give one to a crystal that really has none."], "caution": "Some of these results are doubtful; see the notes after them.", "structure": {"cell": {"a": 7.499, "b": 15.507, "c": 9.109, "beta": 113.15}, "sites": [["Ca", "8f", 0.2277, 0.0089, 0.937], ["V", "4c", 0.25, 0.25, 0], ["H", "8f", 0.0785, 0.1362, 0.2115], ["H", "8f", 0.1156, 0.3052, 0.4521], ["P", "4e", 0, 0.6035, 0.25], ["P", "8f", 0.1714, 0.1515, 0.6507], ["O", "4e", 0, 0.0998, 0.25], ["O", "8f", 0.0396, 0.2238, 0.5524], ["O", "8f", 0.0357, 0.452, 0.6272], ["O", "8f", 0.0874, 0.0606, 0.6194], ["O", "8f", 0.1571, 0.3558, 0.4083], ["O", "8f", 0.1869, 0.3433, 0.8416], ["O", "8f", 0.2524, 0.334, 0.1683]], "relaxed_in": "r²SCAN+U (U = 1 eV on V)", "starting_structure": "a measured one from the Crystallography Open Database", "slab": {"atoms": 92, "thickness_A": 12.4, "surface_cell": {"a": 8.61, "b": 9.25, "gamma": 100.6}}}, "values": {"surface_energy_J_per_m2": null, "ionisation_energy_eV": null, "electron_affinity_eV": null}, "ground_state": {"method": "r²SCAN+U", "program": "dft", "energy_above_hull_meV_per_atom": 6, "magnetic_order": "ferromagnetic", "kind_of_order_is_decided_in_this_method": false}, "notes_on_the_results": {"notes": ["The slab, or the cell that it's set against, may not have kept the crystal's state of spins and orbitals. So its figures are unreliable, and none is given as a value.", "The remaining notes are on the crystal's structure and ground state.", "The magnetic order is undecided, since the lowest states are too close to rank with confidence."], "on_the_method": {"known_error": "None applies, since it gives no value."}}, "run_times": {"this_property": ["The learned potential PET-OMat, first guess at the structure, which DFT may not use (46 atoms): 19 s on 4 vCPUs (AMD EPYC).", "The learned potential PET-OMat, screening and relaxations of candidate slabs, 6 runs: from 10 s (at most 96 atoms) to 16 min (at most 200 atoms, 7 faces) on 16 vCPUs, summing to 44 min.", "r²SCAN+U relaxation in a fixed cell, 8 runs (spin-polarised): from 59 s (46 atoms, 36 k-points, 7 steps) to 16 min (230 atoms, 3 k-points, cell with vacuum, 14 steps) on 16 vCPUs, summing to 36 min.", "r²SCAN+U single point, 12 runs (spin-polarised): from 14 s (46 atoms, 36 k-points) to 14 min (138 atoms, 40 k-points, cell with vacuum) on 16 vCPUs, summing to 44 min.", "r²SCAN+U single point with band energies, 2 runs (spin-polarised): 17 s (46 atoms, 20 k-points, bands at 1 k-point) and 15 min (230 atoms, 6 k-points, bands at 17 k-points, cell with vacuum) on 16 vCPUs.", "HSE06 single point (46 atoms, 20 k-points, spin-polarised): 73 s on 16 vCPUs (AMD EPYC).", "Together these used 38 vCPU-hours.", "These runs were for 5 cuts of its faces together."]}}